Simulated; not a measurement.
{"formula": "La2MgIn3", "space_group": "Fmmm", "property": "electric field gradients and quadrupole couplings", "method": {"name": "r²SCAN", "program": "dft", "known_error": "In our tests on 74 crystals, 83 quadrupole couplings of various elements lay typically 10% from the measured ones, and within 25% four times in five, though small ones can be far off."}, "notes": ["The gradients are for atoms at rest. Vzz is the tensor's principal value of largest size. A coupling is the size of eQVzz/h, for the isotope's tabulated quadrupole moment Q (Stone, IAEA, INDC(NDS)-0833, 2021). A site's number counts its element's sites in the structure's order.", "Spin–orbit coupling is left out, which can move the gradients at and beside In. In our tests it moved some heavy elements' by next to nothing, and Bi's in Bi₂Se₃ by over half."], "caution": "Some of these results are doubtful; see the notes after them.", "structure": {"cell": {"a": 7.838, "b": 10.018, "c": 17.327}, "sites": [["La", "8f", 0.25, 0.25, 0.25], ["La", "8g", 0.2481, 0, 0], ["Mg", "8i", 0, 0, 0.3325], ["In", "8i", 0, 0, 0.1675], ["In", "16m", 0, 0.249, 0.4161]], "relaxed_in": "r²SCAN", "starting_structure": "a calculated one from the Alexandria database"}, "values": {"sites": {"La1": {"Vzz_1e21_V_per_m2": -3.78, "asymmetry": 0.36, "isotope": "139La", "quadrupole_coupling_size_MHz": 18.8, "highest_NQR_line_MHz": 3.99}, "La2": {"Vzz_1e21_V_per_m2": -3.39, "asymmetry": 0.64, "isotope": "139La", "quadrupole_coupling_size_MHz": 16.9, "highest_NQR_line_MHz": 3.46}, "Mg": {"Vzz_1e21_V_per_m2": 1.94, "asymmetry": 0.04, "isotope": "25Mg", "quadrupole_coupling_size_MHz": 9.33, "highest_NQR_line_MHz": 2.8}, "In1": {"Vzz_1e21_V_per_m2": -4.54, "asymmetry": 0.23, "Vzz_axis": "along c (towards a neighbouring Mg)", "isotope": "115In", "quadrupole_coupling_size_MHz": 84.7, "highest_NQR_line_MHz": 14.0}, "In2": {"Vzz_1e21_V_per_m2": 8.22, "asymmetry": 0.93, "Vzz_axis": "along a", "isotope": "115In", "quadrupole_coupling_size_MHz": 153, "highest_NQR_line_MHz": 23.7}}}, "ground_state": {"method": "r²SCAN", "program": "dft", "energy_above_hull_meV_per_atom": 20, "magnetic_order": "none"}, "notes_on_the_results": {"notes": ["By Löwdin's projections, In1's p orbital along the axis of Vzz holds 0.90 electrons, and the two across it 0.83 each on average; In2's p orbital along the axis of Vzz holds 0.73 electrons, and the two across it 0.83 each on average. These counts move charge from anions to cations, so they compare only between sites with like neighbours, and to about 0.03 electron. In our tests an imbalance of under 0.2 electron followed the gradient poorly.", "At La1, La2 and Mg, a coarser mesh of k-points may change the gradient by up to a quarter, or by 0.04 × 10²¹ V/m² where it is small.", "Where the asymmetry is near 1, Vzz's sign and axis say little."]}, "run_times": {"this_property": ["r²SCAN single point with electric field gradients, 2 runs (12 atoms): 12 s (252 k-points) and 19 s (600 k-points) on 16 vCPUs (AMD EPYC).", "r²SCAN single point (12 atoms, 252 k-points): 16 s on 16 vCPUs (AMD EPYC).", "Together these used 13 vCPU-minutes."]}}